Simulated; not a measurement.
{"formula": "MgZr2N", "space_group": "R-3m", "property": "surface energy and work function", "of": {"face": "(1 0 -1 1)", "termination": "half a plane of Mg, with Zr at 0.62 Å beneath it as cut"}, "method": {"name": "r²SCAN on a slab", "program": "dft", "known_error": "In our r²SCAN tests, work functions were 0.2 eV too low on average and up to 0.7 (37 faces of 16 crystals), and five elements' mean surface energies within 21% of measurement; compounds' are untested."}, "notes": ["The surface stress is rough: in our test on one face of a metal, it went from 0.8 to 1.9 N/m with the mesh and the thickness.", "The cut leaves half of one plane on each side, and a face that ends in a whole plane can have very different values.", "The cut breaks 23.5 Zr–Zr (3.10 to 3.29 Å), 11.8 Mg–Zr (3.24 Å), 7.8 Mg–Mg (3.29 Å) and 7.8 Zr–N (2.26 Å) bonds per nm², for the two new faces together.", "The slab is bare and stoichiometric. A learned potential (PET-OMat) chose its cut and starting positions, from which r²SCAN relaxed it. A reconstruction may have been missed, and no other thickness was tried."], "values": {"surface_energy_J_per_m2": 1.72, "work_function_eV": 3.5, "tensile_surface_stress_averaged_over_directions_N_per_m": 1.7, "outer_atoms_move_out_from_slab_middle_A": {"Mg": -0.12}}, "structure": {"cell": {"a": 3.291, "c": 23.087}, "sites": [["Mg", "3a", 0, 0, 0], ["Zr", "6c", 0, 0, 0.2197], ["N", "3b", 0, 0, 0.5]], "relaxed_in": "r²SCAN", "starting_structure": "a calculated one from the Alexandria database", "slab": {"atoms": 48, "thickness_A": 17.0, "surface_cell": {"a": 3.29, "b": 15.51, "gamma": 90.0}}}, "ground_state": {"method": "r²SCAN", "program": "dft", "energy_above_hull_meV_per_atom": 62, "magnetic_order": "none"}, "notes_on_the_results": {"notes": ["Another cut of this face gives 1.73 J/m², as the mean of its two sides.", "The remaining notes are on the crystal's structure and ground state.", "The crystal's relaxation began in space group C2/m with 4 atoms in the primitive cell, and ended within 0.03 Å of the higher symmetry of space group R-3m."]}, "run_times": {"this_property": ["The learned potential PET-OMat, first guess at the structure, which DFT may not use (4 atoms): 11 s on 4 vCPUs (AMD EPYC).", "The learned potential PET-OMat, screening and relaxations of candidate slabs, 3 runs (at most 112 atoms): from 24 s (1 face) to 2.1 min (13 faces) on 16 vCPUs (AMD EPYC), summing to 3.1 min.", "r²SCAN relaxation in a fixed cell (8 atoms, 121 k-points, cell with vacuum, 4 steps): 13 s on 4 vCPUs (AMD EPYC 9R45).", "r²SCAN relaxation in a fixed cell (24 atoms, 55 k-points, cell with vacuum, 5 steps): 57 s on 16 vCPUs (Intel Xeon).", "r²SCAN single point, 4 runs: from 22 s (8 atoms, 289 k-points, cell with vacuum) to 96 s (24 atoms, 119 k-points, cell with vacuum) on 4 vCPUs, summing to 4.0 min.", "r²SCAN relaxation in a fixed cell, 2 runs (cell with vacuum): 59 s (24 atoms, 55 k-points, 5 steps) and 70 s (48 atoms, 33 k-points, 7 steps) on 16 vCPUs (AMD EPYC).", "r²SCAN single point, 4 runs: from 16 s (4 atoms, 2,737 k-points) to 94 s (48 atoms, 68 k-points, cell with vacuum) on 16 vCPUs, summing to 3.5 min.", "Together these used 2.9 vCPU-hours.", "These runs were for 4 cuts of its faces together."]}}